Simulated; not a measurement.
{"material": "amorphous SiO₂/largely crystalline HfO₂ with an oxide layer of 50% Ge and 50% Ti", "family": "dipole layers between amorphous silica and largely crystalline hafnia", "design": {"dopant": "Ge", "codopant": "Ti", "share": 50}, "added_cations_1e14_per_cm2": {"Ge": 3.63, "Ti": 3.63}, "method": "Learned potentials made this structure. NEP89 quenched the two films, and PET-MAD relaxed them, and then, with every mass set to 25 u, melted the middle of the stack at 5000 K, held it at 3200 K for 4.5 ps, cooled it to 1400 K in 9 ps and then to 100 K, and relaxed it. r²SCAN at 500 eV (PAW, Γ point, dipole correction) then relaxed it for up to 12 steps, towards 0.12 eV/Å. Atoms tagged 0 stayed where the potentials put them, and those tagged 2 moved as one body. The undoped stacks' and crystalline oxides' values were calculated beforehand in the DFT code, with the same PAW files. A threshold shift is the vacuum step of a blank, which is the same stack with a layer of HfO₂, less this stack's.", "check_against_measurements": "This method missed its check: for six elements, differences between mean shifts were 0.32 V off, where 0.25 was allowed and predicting no change gives 0.44. That supports a large change's direction, and not its size. The other quantities are unchecked. No measured shift was compared for Ge. Measured with Ti alone, in other stacks: about +0.25 V for 1 nm of its oxide (Maeng et al., Applied Physics Letters 96, 082905, 2010).", "limits": "There is no silicon channel, gate metal or fixed charge, and the layer was put at the interface by hand. The potentials have no explicit long-range electrostatics. PET-MAD's energies favour large dipoles more than r²SCAN's do, so it probably exaggerates differences between layers. The slab's free faces can set its gap. The melt's height is fixed by an assumed volume for each oxide, which the added thickness mostly repeats.", "note": "This is one small glass. Its step scatters from glass to glass by 0.6 to 1.2 V, depending on the layer, so only the mean of many is a prediction. A state's shares are as the DFT code divides it among the atoms, and another division would give other shares.", "zero_of_the_shifts": "The blank only adds HfO₂ to HfO₂, which should shift nothing, yet its vacuum step lies 0.26 ± 0.05 V from that of the stack with no layer, for an unknown cause. So the zero of these shifts is unsure by about that much, and those from the blank were mostly more negative than the measured ones. This layer's mean shift is negative from the blank and positive from the stack with no layer, so the calculation doesn't show which way it moves a threshold.", "threshold_shift_of_all_cells_V": {"mean": -0.12, "standard_error": 0.07, "cells": 124, "mean_from_the_stack_with_no_layer": 0.134}, "r2SCAN": {"vacuum_step_hafnia_less_silica_eV": -1.56, "slab_gap_eV": 3.481, "highest_filled_state_shares": {"O": 0.95, "Si": 0.0, "Hf": 0.03, "Ti": 0.01, "Ge": 0.01}, "lowest_empty_state_shares": {"O": 0.2, "Si": 0.0, "Hf": 0.02, "Ti": 0.76, "Ge": 0.01}, "threshold_shift_V": 0.553, "largest_force_left_eV_per_angstrom": 0.091, "dopants": {"Ge": {"effective_coordination_number": 3.91, "oxygen_bond_angstrom": 1.753, "share_of_its_oxygens_on_Si": 0.23, "share_of_its_oxygens_on_Hf": 0.54}, "Ti": {"effective_coordination_number": 4.38, "oxygen_bond_angstrom": 1.859, "share_of_its_oxygens_on_Si": 0.35, "share_of_its_oxygens_on_Hf": 0.53}}, "Si_O_Si_bridges": 42, "oxygens_on_one_Si": 12, "O_O_bonds": 0}, "structure_from_the_learned_potentials": {"cell_angstrom": [10.5, 10.5, 29.0], "elements": "O Si O Si O O O O O O Si O Si O O O O Si O Si O O O Si O O Si O O O O Si Si Si O O Si O Si O O O O O O O Si Si Si O Si O Si Si O Si O O O O Si O Si Si O O O O O O Si O O Hf O O Hf Hf Hf Hf O Hf O O Hf O Hf Hf Hf Hf O Hf O O O Hf O O Hf Hf O O O O O O O O O O O Hf Hf O O O O O Hf O Hf Hf O Hf Hf O O O Hf O O O O O O O Hf O O O O O O O O Ti Ge O O O O O O O O O Ti O O O Ti O O O Ti Ge Ge Ge", "tags": "011100111010010010100100011001100000111000110001110100000111101111111011211212222112122221111221122112222122121211212221211211122221121111121211111111111111111111111111", "positions_angstrom": [[3.092, 1.121, 7.623], [8.353, 8.6, 13.404], [5.338, 5.738, 9.866], [6.37, 9.135, 11.068], [2.183, 6.984, 5.831], [3.866, 6.94, 7.872], [1.502, 1.928, 9.87], [9.779, 8.428, 9.81], [4.81, 2.34, 12.051], [9.058, 6.115, 8.541], [0.711, 9.216, 10.192], [5.565, 9.463, 7.464], [1.804, 0.98, 8.588], [0.043, 6.03, 10.486], [3.583, 2.873, 5.809], [0.832, 9.074, 6.47], [9.374, 1.529, 9.967], [8.568, 6.41, 7.03], [1.723, 9.94, 9.138], [7.041, 9.083, 8.026], [3.903, 4.361, 8.106], [9.844, 8.275, 12.876], [1.005, 6.893, 8.143], [4.42, 4.039, 6.591], [9.868, 6.897, 6.141], [5.539, 7.781, 11.403], [6.067, 1.522, 11.479], [9.535, 0.22, 5.462], [8.294, 2.97, 8.091], [0.407, 10.404, 11.261], [0.94, 9.818, 14.138], [8.001, 0.454, 5.995], [0.483, 0.132, 6.197], [3.167, 1.306, 6.018], [6.786, 10.088, 5.257], [8.024, 4.979, 6.408], [1.356, 6.636, 9.742], [7.835, 6.626, 10.766], [9.545, 3.637, 12.456], [7.524, 7.674, 7.272], [7.779, 2.079, 5.816], [0.487, 0.898, 7.643], [7.012, 8.959, 9.6], [10.39, 4.914, 13.058], [7.997, 10.326, 7.524], [5.934, 3.531, 6.798], [3.774, 6.914, 6.228], [8.284, 2.706, 9.761], [3.827, 2.888, 13.223], [2.661, 5.72, 9.937], [7.532, 3.424, 6.74], [6.226, 5.424, 12.453], [3.947, 5.738, 8.979], [5.308, 9.598, 5.867], [4.627, 8.132, 5.516], [0.841, 7.464, 6.619], [4.285, 0.281, 5.45], [6.777, 2.218, 10.188], [5.548, 0.022, 11.09], [7.566, 9.202, 12.137], [0.239, 1.471, 10.847], [4.343, 5.45, 5.764], [9.23, 6.85, 9.961], [6.249, 6.32, 11.096], [8.722, 3.779, 10.988], [1.976, 7.444, 13.264], [4.706, 3.402, 14.554], [3.198, 4.28, 12.706], [0.119, 2.428, 12.134], [1.712, 0.873, 5.385], [0.673, 8.233, 13.84], [7.218, 1.395, 12.633], [3.77, 3.158, 21.737], [6.667, 8.262, 18.24], [8.124, 3.484, 17.849], [8.971, 8.405, 23.691], [1.391, 8.297, 18.297], [10.268, 3.154, 23.319], [2.356, 8.406, 22.218], [5.02, 3.154, 23.321], [6.491, 10.154, 21.929], [6.649, 4.958, 18.178], [0.33, 9.152, 16.768], [9.02, 6.653, 21.733], [9.059, 10.094, 19.697], [8.97, 1.407, 23.691], [10.268, 6.653, 23.319], [10.269, 10.153, 23.32], [7.605, 1.404, 22.216], [1.345, 4.851, 18.52], [2.619, 8.334, 20.085], [4.096, 3.045, 19.539], [2.619, 4.932, 20.071], [9.02, 10.153, 21.734], [3.722, 8.407, 23.694], [3.224, 5.978, 13.717], [4.244, 1.149, 16.235], [3.721, 4.911, 23.695], [2.355, 4.907, 22.22], [4.043, 6.655, 19.536], [4.916, 6.492, 14.618], [0.912, 4.904, 23.741], [3.721, 1.407, 23.694], [8.971, 4.906, 23.692], [1.243, 6.656, 21.93], [10.419, 0.549, 18.543], [9.021, 3.154, 21.733], [6.164, 8.403, 23.739], [8.208, 1.428, 20.086], [6.493, 3.154, 21.93], [0.118, 7.234, 15.019], [5.019, 10.153, 23.32], [8.576, 3.225, 15.798], [7.815, 8.419, 20.058], [6.164, 1.404, 23.742], [5.463, 6.63, 17.981], [1.242, 3.154, 21.932], [1.242, 10.156, 21.931], [7.606, 4.904, 22.216], [5.352, 3.435, 17.488], [2.355, 1.405, 22.22], [9.31, 6.656, 19.574], [10.388, 8.483, 19.681], [7.605, 8.405, 22.216], [3.882, 10.211, 19.661], [2.68, 6.639, 18.086], [2.519, 1.464, 20.057], [3.77, 10.155, 21.736], [5.019, 6.653, 23.319], [6.491, 6.654, 21.929], [3.771, 6.657, 21.735], [7.822, 4.888, 20.002], [7.641, 7.305, 14.081], [0.913, 8.404, 23.743], [2.728, 3.166, 18.052], [0.347, 2.977, 18.533], [9.118, 3.232, 19.584], [5.166, 4.792, 19.651], [10.364, 4.922, 19.942], [0.913, 1.403, 23.743], [5.585, 10.265, 14.163], [6.164, 4.903, 23.741], [5.044, 1.306, 19.447], [5.739, 9.261, 16.828], [1.474, 1.297, 16.371], [2.133, 0.443, 14.903], [7.111, 0.62, 14.18], [0.236, 6.538, 18.107], [8.648, 3.289, 13.772], [1.681, 7.985, 10.582], [10.147, 4.429, 16.055], [2.834, 1.691, 13.721], [9.308, 1.355, 16.047], [2.121, 5.283, 15.128], [2.521, 10.157, 18.204], [3.181, 9.457, 15.303], [0.351, 5.454, 14.773], [8.274, 9.734, 17.811], [8.326, 9.877, 14.481], [6.834, 1.859, 15.476], [6.537, 5.86, 14.269], [7.955, 6.65, 18.071], [5.127, 8.57, 19.55], [7.084, 4.791, 15.723], [1.633, 1.564, 18.179], [9.709, 10.443, 16.922], [5.233, 2.57, 15.998], [4.758, 10.022, 15.686]]}, "structure_after_r2SCAN": {"cell_angstrom": [10.5, 10.5, 29.0], "elements": "O Si O Si O O O O O O Si O Si O O O O Si O Si O O O Si O O Si O O O O Si Si Si O O Si O Si O O O O O O O Si Si Si O Si O Si Si O Si O O O O Si O Si Si O O O O O O Si O O Hf O O Hf Hf Hf Hf O Hf O O Hf O Hf Hf Hf Hf O Hf O O O Hf O O Hf Hf O O O O O O O O O O O Hf Hf O O O O O Hf O Hf Hf O Hf Hf O O O Hf O O O O O O O Hf O O O O O O O O Ti Ge O O O O O O O O O Ti O O O Ti O O O Ti Ge Ge Ge", "tags": "011100111010010010100100011001100000111000110001110100000111101111111011211212222112122221111221122112222122121211212221211211122221121111121211111111111111111111111111", "positions_angstrom": [[3.092, 1.121, 7.623], [8.326, 8.556, 13.323], [5.366, 5.743, 9.804], [6.325, 9.134, 11.031], [2.183, 6.984, 5.831], [3.866, 6.94, 7.872], [1.488, 1.926, 9.87], [9.775, 8.438, 9.772], [4.816, 2.374, 11.904], [9.058, 6.115, 8.541], [0.706, 9.222, 10.161], [5.565, 9.463, 7.464], [1.804, 0.98, 8.588], [0.045, 6.05, 10.477], [3.583, 2.873, 5.809], [0.832, 9.074, 6.47], [9.358, 1.51, 9.942], [8.568, 6.41, 7.03], [1.735, 9.94, 9.124], [7.041, 9.083, 8.026], [3.903, 4.361, 8.106], [9.79, 8.199, 12.744], [1.005, 6.893, 8.143], [4.42, 4.039, 6.591], [9.868, 6.897, 6.141], [5.506, 7.773, 11.361], [6.065, 1.519, 11.387], [9.535, 0.22, 5.462], [8.294, 2.97, 8.091], [0.389, 10.399, 11.233], [0.877, 9.772, 13.914], [8.001, 0.454, 5.995], [0.483, 0.132, 6.197], [3.167, 1.306, 6.018], [6.786, 10.088, 5.257], [8.024, 4.979, 6.408], [1.36, 6.646, 9.735], [7.836, 6.641, 10.756], [9.524, 3.68, 12.346], [7.524, 7.674, 7.272], [7.779, 2.079, 5.816], [0.487, 0.898, 7.643], [7.012, 8.941, 9.592], [10.445, 4.91, 12.926], [7.997, 10.326, 7.524], [5.934, 3.531, 6.798], [3.774, 6.914, 6.228], [8.285, 2.693, 9.72], [3.775, 2.899, 13.025], [2.67, 5.737, 9.945], [7.532, 3.424, 6.74], [6.186, 5.394, 12.362], [3.947, 5.738, 8.979], [5.308, 9.598, 5.867], [4.627, 8.132, 5.516], [0.841, 7.464, 6.619], [4.285, 0.281, 5.45], [6.775, 2.209, 10.106], [5.518, 0.024, 11.024], [7.514, 9.208, 12.105], [0.213, 1.461, 10.828], [4.343, 5.45, 5.764], [9.234, 6.864, 9.949], [6.248, 6.331, 11.039], [8.732, 3.811, 10.879], [1.948, 7.376, 13.156], [4.626, 3.432, 14.367], [3.129, 4.285, 12.522], [0.044, 2.406, 12.121], [1.712, 0.873, 5.385], [0.636, 8.175, 13.691], [7.232, 1.394, 12.531], [3.72, 3.168, 21.422], [6.605, 8.256, 17.969], [8.029, 3.443, 17.612], [8.921, 8.415, 23.377], [1.338, 8.302, 17.996], [10.218, 3.164, 23.005], [2.306, 8.416, 21.904], [4.97, 3.164, 23.006], [6.441, 10.164, 21.615], [6.584, 4.965, 17.911], [0.257, 9.151, 16.474], [8.97, 6.663, 21.419], [9.002, 10.102, 19.381], [8.92, 1.417, 23.377], [10.217, 6.663, 23.005], [10.219, 10.163, 23.006], [7.554, 1.414, 21.901], [1.262, 4.839, 18.189], [2.557, 8.343, 19.772], [4.028, 3.065, 19.224], [2.551, 4.928, 19.742], [8.97, 10.163, 21.42], [3.672, 8.417, 23.38], [3.208, 5.932, 13.61], [4.153, 1.152, 15.977], [3.671, 4.921, 23.381], [2.305, 4.917, 21.905], [3.973, 6.658, 19.23], [4.883, 6.508, 14.503], [0.862, 4.914, 23.427], [3.671, 1.417, 23.379], [8.921, 4.916, 23.378], [1.192, 6.666, 21.616], [10.342, 0.544, 18.213], [8.971, 3.164, 21.418], [6.114, 8.413, 23.425], [8.152, 1.428, 19.787], [6.443, 3.164, 21.616], [0.086, 7.192, 14.883], [4.969, 10.163, 23.006], [8.523, 3.236, 15.616], [7.758, 8.434, 19.748], [6.113, 1.414, 23.428], [5.405, 6.635, 17.7], [1.192, 3.164, 21.618], [1.192, 10.166, 21.617], [7.556, 4.914, 21.901], [5.254, 3.426, 17.274], [2.304, 1.416, 21.905], [9.261, 6.669, 19.261], [10.331, 8.499, 19.37], [7.554, 8.415, 21.902], [3.84, 10.212, 19.348], [2.632, 6.661, 17.769], [2.453, 1.461, 19.741], [3.72, 10.166, 21.421], [4.968, 6.664, 23.005], [6.441, 6.664, 21.614], [3.721, 6.667, 21.421], [7.772, 4.906, 19.713], [7.613, 7.27, 14.003], [0.863, 8.415, 23.429], [2.65, 3.154, 17.732], [0.29, 2.951, 18.29], [9.061, 3.233, 19.309], [5.1, 4.808, 19.38], [10.304, 4.932, 19.615], [0.863, 1.414, 23.429], [5.574, 10.23, 13.974], [6.113, 4.913, 23.427], [4.975, 1.322, 19.167], [5.607, 9.308, 16.653], [1.397, 1.292, 16.07], [2.066, 0.434, 14.629], [7.099, 0.581, 14.056], [0.183, 6.551, 17.804], [8.529, 3.464, 13.614], [1.675, 8.0, 10.569], [10.139, 4.383, 15.936], [2.782, 1.686, 13.458], [9.257, 1.369, 15.734], [2.119, 5.235, 15.034], [2.465, 10.163, 17.898], [3.112, 9.443, 15.034], [0.349, 5.418, 14.652], [8.196, 9.739, 17.496], [8.307, 9.828, 14.412], [6.771, 1.862, 15.302], [6.485, 5.842, 14.156], [7.901, 6.65, 17.768], [5.074, 8.564, 19.29], [6.989, 4.775, 15.61], [1.574, 1.554, 17.886], [9.621, 10.428, 16.595], [5.16, 2.562, 15.786], [4.668, 10.024, 15.453]]}, "run_times": ["melt and quench of 2 cells with the learned potential PET-MAD, 64 runs (168 atoms): 2,103 to 5,665 s each on 4 vCPUs (AMD EPYC, Intel Xeon).", "r²SCAN relaxation, 126 runs (168 atoms): 106 to 608 s each on 16 vCPUs (AMD EPYC, Intel Xeon).", "HSE06 single point, 4 runs (168 atoms): 455 to 755 s each on 16 vCPUs (AMD EPYC)."]}